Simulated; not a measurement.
{"formula": "Tl2TiCl6", "space_group": "Fm-3m", "property": "lattice thermal conductivity", "of": {"temperature_K": 300}, "method": {"name": "the phonons' Boltzmann equation with three-phonon, four-phonon and isotope scattering, and wave-like tunnelling between branches, on forces from r²SCAN+rVV10", "program": "The DFT code, phono3py 4.13 and FourPhonon 1.3, with our own scripts for the force constants", "known_error": "In our tests near 300 K, some in PBEsol, crystals that were too anharmonic for this method or had imaginary modes came out at 0.3 to 4 times the measured value."}, "notes": ["The crystal is taken as perfectly ordered, and any mixing of its elements on one kind of site, as in a solid solution, would usually lower the conductivity, and greatly if their masses differ widely.", "Wavevectors q are in the reciprocal axes of the conventional cell.", "The vibrations are calculated without spin–orbit coupling, which can shift them with such heavy atoms.", "The remaining notes are on the crystal's structure and ground state.", "The gap of a halide in r²SCAN+rVV10 is typically 25 to 35% too narrow, by our tests."], "caution": "Some of these results are doubtful; see the notes after them.", "structure": {"cell": {"a": 9.709}, "sites": [["Tl", "8c", 0.25, 0.25, 0.25], ["Ti", "4a", 0, 0, 0], ["Cl", "24e", 0.2412, 0, 0]], "relaxed_in": "r²SCAN+rVV10", "starting_structure": "a calculated one, made by putting other elements into a structure from the Materials Project or the Crystallography Open Database and relaxing it with the learned potential PET-OMat"}, "values": {"conductivity_W_per_m_K": null}, "ground_state": {"method": "r²SCAN+rVV10", "program": "dft", "energy_above_hull_meV_per_atom": 0, "magnetic_order": "none"}, "notes_on_the_results": {"notes": ["The conductivity isn't settled, since at 300 K the calculated widths of its phonons are on average 19.7% of their frequencies, counting none as over 100%, and we trust this perturbation theory only up to 8%. Without four-phonon scattering, whose calculated rates are unsure once they are so high, the mean width would be 8.4%. The fitted force constants give no imaginary phonon.", "The solution itself came to 0.35 W/(m K), as a mean over directions. That and the figures below may be far off, and count as no values. In our tests, crystals that were too anharmonic mostly came out at 0.4 to 0.9 times their measured conductivities, but CuI at 4 times. The force constants were fitted to the forces in 56 randomly displaced supercells, with Born charges found by perturbation theory with r²SCAN.", "The heat capacity is 1.54 MJ/(m³ K). In displacements as large as classical thermal motion's, the cubic forces are 19% of the harmonic ones. The strongest bonds set that figure, which says little of a loosely held atom. Over all the modes, most of which carry little heat, the phonons' widths are on average 19.7% of their frequencies, and would be 8.4% without four-phonon scattering. Four-phonon collisions make 39% of the scattering of those that carry the heat.", "Half of the heat is carried by phonons below 46 cm⁻¹, and nine tenths below 327, in a spectrum that reaches 381 and whose widest gap runs from 120 to 172. Half is carried by free paths of over 0.65 nm, in modes that hold 4.8% of the heat capacity. Half is carried by phonons that are faster than 1.3 km/s, and half by those that live longer than 0.64 ps. These medians follow whichever modes still carry the heat, so more scattering can raise them.", "By frequency, in steps of 50 cm⁻¹ from zero, the shares of the heat are 54, 19, 2, 6, 1, 5, 6 and 6%. By branch, counted from the lowest at each wavevector, the first 6 carry 15, 10, 16, 0, 0 and 5%, and the other 21 together 53%.", "These are the 8 modes with the largest shares of the heat on this mesh of 1,331 wavevectors, each with its number of equivalent wavevectors, its frequency, speed and lifetime, and their joint share: branch 3 at q = (1/11, 1/11, 1/11), ×8, 16 cm⁻¹, 2.8 km/s, 11 ps, 8.8%; branch 3 at q = (2/11, 0, 0), ×6, 16 cm⁻¹, 2.5 km/s, 11 ps, 4.9%; branch 2 at q = (1/11, 1/11, 1/11), ×8, 7 cm⁻¹, 1.3 km/s, 17 ps, 3.0%; branch 1 at q = (1/11, 1/11, 1/11), ×8, 7 cm⁻¹, 1.3 km/s, 17 ps, 3.0%; branch 1 at q = (3/11, 1/11, 1/11), ×24, 14 cm⁻¹, 1.4 km/s, 7.1 ps, 2.9%; branch 1 at q = (2/11, 0, 0), ×6, 11 cm⁻¹, 1.5 km/s, 13 ps, 2.2%; branch 2 at q = (2/11, 0, 0), ×6, 11 cm⁻¹, 1.5 km/s, 13 ps, 2.2%; branch 3 at q = (3/11, 1/11, 1/11), ×24, 27 cm⁻¹, 2.1 km/s, 1.5 ps, 1.6%. The modes nearest Γ also stand for the longer waves that the mesh misses, so their shares, and those of the lowest frequencies, depend on the mesh. The four-phonon rates are sampled at random, so the lifetime and share of a mode that is scattered mostly that way can be far off.", "It would be 46% higher without four-phonon scattering, 1% higher with one isotope of each element, and 1% lower by relaxation times, which treat every collision as resisting the flow. Tunnelling between modes gives 46% of it, or 0.16 W/(m K), which is left out of the shares of the heat above. Our own correction for the longest sound waves, which phono3py's mesh samples poorly, gives 6% of the conductivity. In grains of 100 nm, whose walls scatter every phonon, it is 0.34 W/(m K), or 97% as much. That includes 0.16 W/(m K) of tunnelling, which was calculated again with the walls' scattering added to the modes' widths. Of the heat in those grains, tunnelling aside, half is carried below 49 cm⁻¹ and nine tenths below 330, and the lowest three branches carry 37%. Tunnelling isn't calculated again for the mean values without four-phonon scattering and with one isotope of each element, but is held at 0.16 W/(m K).", "By the fitted force constants, the lowest optical mode at Γ is 27 cm⁻¹, with 100% of its kinetic energy on Cl; and the lowest mode of the waves that double the cell, at L, is 23 cm⁻¹, moving the atoms mostly across the wavevector, with 86% of its kinetic energy on Tl. Under 40 cm⁻¹ the fit can be off by tens of cm⁻¹, and can hide a weak instability. A mode can be low because its atoms are heavy, so these shares needn't show which atom is held most loosely.", "At 300 K its phonons are strongly damped. Heat then also shifts their frequencies, which is left out, and can change the value by a third or more.", "A separate calculation of its harmonic spectrum, by frozen waves, found no imaginary mode at its own wavevectors."]}, "run_times": {"this_property": ["Drawing of randomly displaced supercells: 1 s on 4 vCPUs (AMD EPYC).", "r²SCAN+rVV10 single point, 42 runs: from 11 s (27 atoms, 4 k-points) to 35 s (45 atoms, 2 k-points) on 4 vCPUs, summing to 14 min.", "r²SCAN+rVV10 single point, 18 runs (45 atoms): from 6 s (4 k-points) to 31 s (2×2×2 k-mesh) on 16 vCPUs, summing to 3.2 min.", "r²SCAN DFPT permittivity and Born charges with their ground state (9 atoms, 4×4×4 k-mesh, further k-points of its own for the field's response): 11 s on 4 vCPUs (AMD EPYC).", "phono3py and FourPhonon, phonon Boltzmann transport with three-phonon scattering and randomly sampled four-phonon processes, after a fit of force constants to given forces (9 atoms, 1,331 three-phonon q-points): 66 s on 16 vCPUs (AMD EPYC).", "Together these used 2.1 vCPU-hours."]}}